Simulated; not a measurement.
{"title": "A matched pair for the selective deposition of Cu: Cu(hfac)₂, with BuSH as the inhibitor, on Cu(111) and on SiO₂", "precursor": "Cu(hfac)₂ [bis(hexafluoroacetylacetonato)copper]", "inhibitor": "BuSH [butanethiol]", "co-reactant": "H₂ [hydrogen]", "series": ["Selective deposition: each precursor, after BuSH [butanethiol], on two surfaces. The first is bare Cu(111), and the second is amorphous SiO₂ with 4.1 OH per nm²"], "method": "Plane-wave PAW DFT, on periodic slabs. Learned potentials quenched any glass and proposed the poses and paths, and r²SCAN+rVV10 refined the lowest, so it gives the structures, bond lengths and charges. The other functionals' energies are single points on those structures, with hybrids only where the slab has a gap. A lower pose or path may exist, and only a few sorts of first reaction were searched. On a layer those were up to three sorts at what is left of the surface, and one attack on the inhibitor.", "known_errors": "Such calculations failed our test of whether they predict a measured selectivity. A kinetic rule, which we fixed beforehand, turned their energies into a call of growth on one surface, on the other, or with no selectivity. It was right for 22 of 50 published cases (44%), where always saying “no selectivity” is right for 25. Of the 25 selective cases it got 6 and had 3 backwards, and it called 9 of the other 25 selective. Where all the functionals agreed it was right for 19 of 38. On 24 further cases it got 11, as does that same guess. This tests the slabs, the energies and that rule together, and says nothing of any one energy's accuracy. The simpler comparisons of rates that are given here weren't tested themselves, and neither they nor the methods' agreement should be read as a forecast of whether or where a film grows. Each surface is one small, ideal patch, which is taken to stay as it is. A rate is that of the most reactive site that was found, however scarce, so a face with few such sites can seem as reactive as one with many. Steps, grain boundaries, dirt, later reactions, the precursor's decomposition in the gas and the growth of nuclei are left out, so a ratio of first steps' rates isn't a film's selectivity. This method's transition states missed our check against measurements: r²SCAN+rVV10 put 18 of 19, mostly of small molecules on silicon and metals, lower against the gas than experiments do, and was off by 0.38 eV on average (76% of their mean size, or 3.7 decades in a rate at 250 °C), and rev-vdW-DF2 by 0.30 eV (59%). A second check judged r²SCAN+rVV10's mean errors by pass marks that we fixed beforehand. Its measurements are mostly of small molecules, and its desorptions mostly of weakly bound ones, near 200 K. The 55 free-energy barriers to desorption from metals were 22% off, mostly too high, which passes, but is no better than guessing one value for all (rev-vdW-DF2 was 30% off, mostly too low, and misses). Without Au and Ag r²SCAN+rVV10's error is 32%, which would miss. The 31 on bare oxides and graphite were 18% off, which passes (rev-vdW-DF2 was 29% off, and misses). The 20 prefactors of desorption were 1.5 decades off, mostly too high, which only just passes, but is no better than guessing one value for all. The 16 free-energy barriers to a first reaction on metals were 26% off, mostly too low, which misses (rev-vdW-DF2 was 26% off, mostly too low, and misses). The 14 free-energy barriers to a layer's decomposition on metals were 51% off, mostly too high, which misses, and is no better than guessing one value for all (rev-vdW-DF2 was 50% off, and misses). The worst was four times too high, in a perfect layer that left its fragments no free site, and 3 more layers gave no value. The 10 chances that a precursor reacts at a collision were 4.2 decades off, too high in 8, which misses, and is no better than guessing one value for all (rev-vdW-DF2 was 4.0 decades off, too high in 8, and misses). About half of those references are our estimates from the dose that saturates a face, whereas the calculation is for its best site. The 12 chances that H₂ or CH₄ reacts at a collision with a metal were 1.6 decades off, too high in 12, which passes (rev-vdW-DF2 was 1.0 decades off, too high in 10, and passes). The 43 full layers' densities were 27% off, which misses. On metals the outcome was right for 42 of 43 molecules that react on heating, and 18 of 27 that leave whole, which misses. Another 5 of its slowest cases hadn't ended. No rate was checked for a precursor of Mo, Ru or Hf, on a native oxide, or for any precursor on a layer. The SiO₂ slab isn't in its lowest form. The values here count from the slab as it was prepared, unless they say otherwise.", "definitions": "Energies are electronic ones, in eV, with no zero-point term. A binding energy, a top and a reaction energy count from the surface and the molecule apart, and are negative where they lie lower. A reaction's top is its highest saddle, or what stands in for one, and its products may lie higher still. Its barrier is that top above the whole molecule's bound state, as it's given. No barrier was searched between that state and the gas or a path's start, so the desorption barrier is taken as the binding's size. A reaction's values are those of the site where its path was followed, and its product may lie lower at another. A table of the fastest reaction's rates takes each method's own fastest at each temperature. But on a layer each reaction's way in from the gas was followed too, and gives the top where it's the harder step. A layer's loss counts from the intact layer, with any co-reactant apart. It's that of one of the better-held molecules, so a weaker one may go sooner, and the last ones later. A method that has no value for it is given r²SCAN+rVV10's in the fates. Those and the uptakes are a freshly dosed layer's, before any co-reactant. A star marks what is bound to the surface, and ·H a molecule or ligand that has taken up a hydrogen.", "rates": {"about": "Rates are by transition-state theory, from each named method's energies on r²SCAN+rVV10's structures, with a value for each temperature. The spread is the range of the methods' logarithms. rev-vdW-DF2 and optB88-vdW are close kin, so their agreement shows little. Gases are ideal, with their translation, rigid rotation, symmetry number and spin. Calculated vibrations are r²SCAN+rVV10's harmonic ones, of the whole molecule and of the surface's light atoms that it engages. A small imaginary one counts as real, and any under 50 cm⁻¹ is raised to that. Estimated vibrations come from a rule of ours, which turns a gas's rigid motions into soft vibrations and is fitted to calculated ones, so their prefactors are only typical ones. On 919 calculated states, most of them outside that fit, it misses the free energy's thermal part by 12% on average (about 13-fold in a rate at 280 °C), and by far more with bulky ligands, so it's shifted to match a like calculated state where there is one. For a bulky precursor that is bonded or reacting on an insulator's layer, that shift instead comes from fits of ours to how tightly its structure is held, made on about 4,000 calculated states. With each face left out in turn, they miss those states' thermal part by 5% on average (about threefold in a rate at 250 °C). They're less sure in the most crowded states, and at a top that is no saddle. On a conductor's layer the same fits are used, and are less sure, since they were made on insulators. They're corrected there by half of their mean miss on the clean face, for that precursor or else for others. Every site is taken to cover 0.2 nm², to match the calculated one, to ignore its neighbours and to trap each molecule that strikes it while it's empty. Desorption follows from that by detailed balance. “At once” marks a constant over kT/h, about 10¹³ s⁻¹, where this theory fails and no spread is given. A reaction's rate is how fast an unreacted site is converted for good, if that were its only reaction. A product can fall back until its by-product leaves, or until a further step uses it up, which is assumed to take a second. Only the time that a site spends unreacted is counted, so a rate can exceed that step's. A layer's group that leaves as a molecule counts as lost only once it's in the gas. An H atom that splits off an arriving molecule on a metal is assumed not to return. The rate includes the wait for a molecule, so it can't exceed the collisions, and methods that all reach that limit may still differ on the barrier. Tunnelling, other conformers and a weakly bound molecule's free gliding are left out, so the spread isn't the whole error. These are single steps on an ideal face, and not rates of growth.", "celsius": [150, 250, 350], "pressures_Pa": {"inhibitor": 100, "co-reactant": 100}}, "surfaces": {"Cu(111)": {"is": "bare Cu(111)", "work_function_eV": {"r²SCAN+rVV10": 4.94}}, "SiO₂": {"is": "amorphous SiO₂ with 4.1 OH per nm²", "note": "This is one patch of 1.5 nm² of one glass, whose sites differ from each other and from other patches'. It has strained small rings, and hollows about 5 Å deep.", "slab's_band_edges_from_the_vacuum_eV": {"r²SCAN+rVV10": {"highest_filled": -8.15, "lowest_empty": -1.93}, "HSE06-D3(BJ)": {"highest_filled": -9.09, "lowest_empty": -1.75}}}}, "precursor_on_the_clean_surfaces": {"Cu(111)": {"cell": "1.48 nm², 108 atoms before the gas, 3×3 k-points and 570 eV", "doubts": ["Some of these results are doubtful; see the notes after them."], "whole_molecule": {"held_by": "4 bonds between its Cu and the face's Cu and 2 bonds between its O and the face's Cu", "shortest_distances_Å": {"its Cu to the face's Cu": 2.39, "its O to the face's Cu": 2.12}, "its_most_stretched_bond": "Cu–O, by 26%", "bader_charge_of_the_bound_molecule_e": -0.99, "binding_energy_eV": {"r²SCAN+rVV10": -1.92, "rev-vdW-DF2": -1.36, "optB88-vdW": -1.8, "spread": "0.56 eV (29%)"}, "vibrations": "calculated", "desorption": {"log10_prefactor_per_second_at_250_C": 16.6, "log10_rate_constant_per_second": {"r²SCAN+rVV10": [-5.7, -1.5], "rev-vdW-DF2": [0.9, 3.9, 5.9], "optB88-vdW": [-4.3, -0.3, 2.4]}}}, "fastest_reaction_by_r²SCAN+rVV10_at_250_C": {"equation": "Cu(hfac)₂ → Cu(hfac)* + hfac*", "doubts": ["Some of these results are doubtful; see the notes after them."], "sort": "scission of its Cu–hfac bond", "lengths_at_its_top_Å": {"Cu–O, parting": 2.48}, "bader_charge_of_the_gas's_atoms_at_its_end_e": -1.17, "reaction_energy_eV": {"r²SCAN+rVV10": -2.2, "rev-vdW-DF2": -1.67, "optB88-vdW": -2.03, "spread": "0.53 eV (24%)"}, "vibrations": "calculated", "log10_prefactor_per_second_at_250_C": 11.8, "notes_on_the_results": {"doubts": ["By r²SCAN+rVV10 at 250 °C its product mostly falls back, so its rate rests on the assumed further step, and would be higher if that is quicker, as when its parts move apart on the metal or one of them desorbs.", "Its reaction energy is that of a lower form of the product, to which no way was calculated."]}}, "notes_on_the_results": {"doubts": ["The bound molecule has a bond far longer than in the gas (Cu–O, by 26%), so it's only loosely called whole.", "The lowest pose, at -2.16 eV in r²SCAN+rVV10, has one of the molecule's own bonds open. It isn't taken as the bound molecule, as a reaction's path opens such a bond on its way. That can be easy, and a molecule that settles in that pose is held more firmly, and may face higher barriers, than is given."]}}, "SiO₂": {"cell": "2.90 nm², 202 atoms before the gas, 1×1 k-points and 570 eV", "whole_molecule": {"held_by": "no bond or hydrogen bond, going by distances", "shortest_distances_Å": {"its Cu to the face's O": 2.37}, "bader_charge_of_the_bound_molecule_e": -0.06, "binding_energy_eV": {"r²SCAN+rVV10": -1.41, "optB88-vdW": -1.59, "HSE06-D3(BJ)": -1.27, "ωB97M-V": -1.44}, "vibrations": "calculated", "desorption": {"log10_prefactor_per_second_at_250_C": 18.6, "log10_rate_constant_per_second": {"r²SCAN+rVV10": [3.0, 6.0, 8.0], "rev-vdW-DF2": [6.8, 9.1, 10.6], "optB88-vdW": [0.9, 4.3, 6.6], "HSE06-D3(BJ)": [4.7, 7.4, 9.2], "ωB97M-V": [2.7, 5.8, 7.8], "spread": [5.9, 4.8, 4.0]}}}, "fastest_reaction_by_r²SCAN+rVV10_at_250_C": {"equation": "O–H* + Cu(hfac)₂ → O–Cu(hfac)* + Hhfac", "sort": "exchange of its hfac with the face's O–H", "lengths_at_its_top_Å": {"H–O, forming": 1.07, "Cu–O, forming": 1.96}, "reaction_energy_with_the_by_product_in_the_gas_eV": {"r²SCAN+rVV10": 0.22, "rev-vdW-DF2": 0.22, "optB88-vdW": 0.03, "HSE06-D3(BJ)": 0.1, "ωB97M-V": 0.15, "spread": "0.19 eV (86%)"}, "desorption_barrier_of_the_by_product_eV": {"r²SCAN+rVV10": 0.66, "rev-vdW-DF2": 0.39, "optB88-vdW": 0.63, "HSE06-D3(BJ)": 0.44, "ωB97M-V": 0.58, "spread": "0.27 eV (41%)"}, "vibrations": "calculated", "log10_prefactor_per_second_at_250_C": 11.9}}}, "inhibitor_on_the_clean_surfaces": {"Cu(111)": {"cell": "0.88 nm², 64 atoms before the gas, 4×4 k-points and 510 eV", "whole_molecule": {"held_by": "1 bond between its S and the face's Cu", "shortest_distances_Å": {"its S to the face's Cu": 2.34}, "bader_charge_of_the_bound_molecule_e": 0.05, "binding_energy_eV": {"r²SCAN+rVV10": -1.14, "rev-vdW-DF2": -0.9, "optB88-vdW": -1.0, "spread": "0.24 eV (21%)"}, "vibrations": "calculated", "desorption": {"log10_prefactor_per_second_at_250_C": 17.3, "log10_rate_constant_per_second": {"r²SCAN+rVV10": [4.6, 7.0, 8.7], "rev-vdW-DF2": [7.4, 9.3, 10.6], "optB88-vdW": [6.3, 8.4, 9.9], "spread": [2.8, 2.3, 1.9]}}}, "fastest_reaction_by_r²SCAN+rVV10_at_250_C": {"equation": "BuSH → SBu* + H*, by S–H scission", "doubts": ["Some of these results are doubtful; see the notes after them."], "sort": "scission of its S–H bond", "lengths_at_its_top_Å": {"S–H, parting": 1.67}, "bader_charge_of_the_gas's_atoms_at_its_end_e": -0.68, "vibrations": "calculated", "log10_prefactor_per_second_at_250_C": 13.1, "notes_on_the_results": {"doubts": ["Its reaction energy is that of a lower form of the product, to which no way was calculated."]}}, "other_reactions": [{"equation": "BuSH → SH* + C₄H₉*", "doubts": ["Some of these results are doubtful; see the notes after them."], "notes_on_the_results": {"doubts": ["At 250 °C its product mostly falls back.", "Its reaction energy is that of a lower form of the product, to which no way was calculated."]}}]}, "SiO₂": {"cell": "1.45 nm², 101 atoms before the gas, 1×1 k-points and 540 eV", "whole_molecule": {"held_by": "2 hydrogen bonds between its S and the face's H", "shortest_distances_Å": {"its S to the face's H": 2.17}, "bader_charge_of_the_bound_molecule_e": 0.09, "binding_energy_eV": {"r²SCAN+rVV10": -0.94, "rev-vdW-DF2": -0.9, "optB88-vdW": -1.14, "HSE06-D3(BJ)": -1.03, "ωB97M-V": -0.94, "spread": "0.24 eV (26%)"}, "vibrations": "calculated", "desorption": {"log10_rate_constant_per_second": {"r²SCAN+rVV10": [7.6, 9.5, 10.8], "rev-vdW-DF2": [8.1, 9.9, 11.1], "optB88-vdW": [5.2, 7.5, 9.1], "HSE06-D3(BJ)": [6.5, 8.6], "ωB97M-V": [7.6, 9.5, 10.8]}}}, "fastest_reaction_by_r²SCAN+rVV10_at_250_C": {"equation": "OH* + BuSH → SBu* + H₂O", "sort": "condensation of its S–H with the face's O–H group", "lengths_at_its_top_Å": {"S–H, parting": 1.68, "Si–O, parting": 1.74, "H–O, forming": 1.16, "Si–S, forming": 2.47}, "desorption_barrier_of_the_by_product_eV": {"r²SCAN+rVV10": 0.2, "rev-vdW-DF2": 0.06, "optB88-vdW": 0.13, "HSE06-D3(BJ)": 0.06, "ωB97M-V": 0.17, "spread": "0.14 eV (70%)"}, "vibrations": "calculated", "log10_prefactor_per_second_at_250_C": 11.9}, "other_reactions": [{"equation": "BuSH → SBu* + H*, by S–H scission, opening one of the face's Si–O bonds", "notes_on_the_results": {"doubts": ["At 250 °C its product mostly falls back.", "A path with a saddle 0.12 eV lower was passed over, for its poorer product or its other stages."]}}]}}, "inhibitor_layers": {"Cu(111)": {"form": "a layer of C₄H₉S from BuSH, held by S–Cu bonds (BuSH → C₄H₉S* + ½ H₂)", "molecules_in_the_cell": 9, "molecules_per_nm2": 6.1, "height_Å": 7.9, "bonds_to_the_face": {"S–Cu": {"for_each_molecule": 3.0, "mean_Å": 2.31}}, "share_of_the_face_hidden_from_above": 0.97, "widest_opening_from_above_Å": 0.4, "widest_opening_with_one_missing_Å": 2.2, "energy_of_adding_the_first_eV": {"r²SCAN+rVV10": -1.59, "rev-vdW-DF2": -1.2, "optB88-vdW": -1.23, "spread": "0.39 eV (25%)"}, "loss_by_heat": {"equation": "C₄H₉S* → C₄H₉* + S*", "doubts": ["Some of these results are doubtful; see the notes after them."], "reaction_energy_eV": {"r²SCAN+rVV10": 1.39, "rev-vdW-DF2": 1.29, "optB88-vdW": 1.25, "spread": "0.14 eV (10%)"}, "vibrations": "calculated and estimated", "log10_rate_of_crossing_its_top_per_molecule_per_second": {"r²SCAN+rVV10": [-5.1, -1.6, 0.7], "rev-vdW-DF2": [-3.7, -0.5, 1.7], "optB88-vdW": [-3.4, -0.3, 1.9], "spread": [1.7, 1.3, 1.2]}, "notes_on_the_results": {"doubts": ["By r²SCAN+rVV10 at 250 °C its product mostly falls back, so its rate of crossing is an upper limit on its decomposing by this path.", "In C₄H₉S* → C₄H₉* + S* nothing was followed to the gas. Its products lie where the path ended, which may be far above their lowest places. So the molecule may decompose nearly as fast as it crosses that top."]}}, "loss_by_H₂": {"equation": "C₄H₉S* + H₂ → BuSH + H*", "reaction_energy_with_the_by_product_in_the_gas_eV": {"r²SCAN+rVV10": 1.69, "rev-vdW-DF2": 1.47, "optB88-vdW": 1.7, "spread": "0.23 eV (14%)"}, "the_same_with_the_product_settled_to_a_lower_form_which_the_rates_do_not_use_eV": {"rev-vdW-DF2": 1.22, "optB88-vdW": 1.45}, "vibrations": "calculated", "notes_on_the_results": {"doubts": ["This is of H₂'s binding. No bound state of the whole molecule was found."]}}}, "SiO₂": {"form": "a layer of C₄H₉S from BuSH, held by S–Si bonds, in place of some of the face's OH (BuSH + OH* → C₄H₉S* + H₂O)", "molecules_in_the_cell": 5, "molecules_per_nm2": 3.4, "height_Å": 3.5, "bonds_to_the_face": {"S–Si": {"for_each_molecule": 1.0, "mean_Å": 2.11}}, "share_of_the_face_hidden_from_above": 0.94, "widest_opening_from_above_Å": 1.6, "widest_opening_with_one_missing_Å": 2.4, "face's_protons_left_in_the_cell": {"O–H": 1}, "energy_of_adding_the_first_eV": {"r²SCAN+rVV10": 0.24, "rev-vdW-DF2": 0.19, "optB88-vdW": 0.06, "HSE06-D3(BJ)": 0.06, "ωB97M-V": 0.2, "spread": "0.18 eV (75%)"}, "notes_on_the_results": {"doubts": ["By r²SCAN+rVV10 this form wouldn't be taken up in 100 s at 100 Pa and then stay for a second, between 100 and 300 °C, so the layer may not form.", "At 200 °C, with the inhibitor at 100 Pa and what it gives off at 0.1 Pa, this layer's free energy is about 1.7 eV a cell above that of the clean face, by r²SCAN+rVV10 and a lone molecule's thermal terms. So it would fill only with more of the inhibitor, or less of that gas."]}}}, "precursor_on_a_full_layer": {"Cu(111)": {"note": "These take the layer as given, though r²SCAN+rVV10 doesn't show it to stay at 350 °C.", "cell": "1.48 nm², with 234 atoms in the slab and its layer, 2×2 k-points and a cutoff of 570 eV", "whole_molecule": {"held_by": "no bond or hydrogen bond, going by distances", "shortest_distances_Å": {"its F to an inhibitor's H": 2.44}, "bader_charge_of_the_bound_molecule_e": -0.35, "binding_energy_eV": {"r²SCAN+rVV10": -1.05, "rev-vdW-DF2": -1.08, "optB88-vdW": -1.5, "spread": "0.45 eV (43%)"}, "vibrations": "estimated", "desorption": {"log10_prefactor_per_second_at_250_C": 18.8, "log10_rate_constant_per_second": {"r²SCAN+rVV10": [7.7, 9.8, 11.2], "rev-vdW-DF2": [7.3, 9.5, 11.0], "optB88-vdW": [2.3, 5.4, 7.6], "spread": [5.4, 4.4, 3.6]}}}}, "SiO₂": "It wasn't calculated, since this layer isn't shown to stay at any of these temperatures, by any of the methods."}, "precursor_on_a_layer_with_one_molecule_missing": {"Cu(111)": {"note": "These take the layer as given, though r²SCAN+rVV10 doesn't show it to stay at 350 °C.", "cell": "1.48 nm², with 220 atoms in the slab and its layer, 2×2 k-points and a cutoff of 570 eV", "doubts": ["Some of these results are doubtful; see the notes after them."], "not_searched": ["The products of scission of its Cu–hfac bond didn't keep their bonds as DFT relaxed them."], "whole_molecule": {"held_by": "the charge that it has traded with the surface, with no bond or hydrogen bond, going by distances", "shortest_distances_Å": {"its Cu to an inhibitor's H": 2.71}, "bader_charge_of_the_bound_molecule_e": -0.43, "binding_energy_eV": {"r²SCAN+rVV10": -1.15, "rev-vdW-DF2": -1.09, "optB88-vdW": -1.56, "spread": "0.47 eV (41%)"}, "vibrations": "estimated", "desorption": {"log10_prefactor_per_second_at_250_C": 18.8, "log10_rate_constant_per_second": {"r²SCAN+rVV10": [6.4, 8.8, 10.4], "rev-vdW-DF2": [7.2, 9.4, 10.9], "optB88-vdW": [1.5, 4.8, 7.1], "spread": [5.7, 4.6, 3.8]}}}, "notes_on_the_results": {"doubts": ["The bound precursor is partly or wholly an ion, with no bond to the face or the layer. Such ions repel, so this binding holds only for about one to a cell, and doesn't show that they would fill the sites. No hybrid checked that transfer of charge, which semilocal functionals tend to overstate."]}}, "SiO₂": "It wasn't calculated, since this layer isn't shown to stay at any of these temperatures, by any of the methods."}, "comparison": {"about": "These are calculated steps on ideal slabs, and no forecast of whether or where a film grows, even where the methods agree. A rule that we built on such steps called 22 of 50 published cases of selective deposition rightly (44%), where always saying “no selectivity” gets 25. What follows comes from the same states as the rates above. The precursor's uptake is how often an empty site gains it for at least a second. Where the bound molecule stays that long, every collision is assumed to count, less any that a calculated saddle before that state turns back. Otherwise it's the collisions times the chance of its likeliest reaction that leaves its central atom there. It has a range where a product can fall back or carry that atom off, or where the whole molecule, if it ignored its neighbours, would fill most sites but leaves within a second, as the further step that uses that state up takes a second or no time. Where r²SCAN+rVV10 has a by-product leave within that second, its calculated exit is the further step, and gives no range. By our own criterion the inhibitor stays where a lone molecule takes the layer's form within 100 s at 100 Pa, and then can't return to the gas within a second. A form that loses an H to a metal, or an acidic one to a bare metallic nitride's N or a metal's adsorbed O (whose hop to the metal is assumed), stays instead unless it's over 0.2 eV uphill in free energy, with that H adsorbed or gone as H₂ at 0.1 Pa, and always where we lack the H's energy. The layer is then taken to be complete, unless heat removes one of its molecules, or takes one over the top of a scission on a metal (other than a β hydrogen's), within a second, which may only thin it, and the precursor then has no rate. Nor has it where a form that wouldn't last crosses such a top, or loses one of two fragments other than H, sooner than it returns to the gas. Otherwise, where no form stays the surface is taken to be clean, though a few molecules may still break there, and where only another form does, whose layer wasn't calculated, the precursor has no rate. A layer is full by our own cut-off on what a further molecule gains, and a missing molecule's site is as it was before the inhibitor came. Further bonds, cross-links and reactions of a molecule's leftover ligands are left out, and only a few sorts of loss were searched. A form that has given off a by-product is assumed not to return, though on a hydroxylated oxide it might, by taking a neighbouring OH's proton.", "the_inhibitor's_fate": {"Cu(111)": {"r²SCAN+rVV10": ["stays", "stays", "may decompose"], "rev-vdW-DF2": ["stays", "stays", "may decompose"], "optB88-vdW": ["stays", "stays", "thins or decomposes"]}, "SiO₂": {"r²SCAN+rVV10": ["reacts too slowly to stay", "reacts too slowly to stay", "reacts too slowly to stay"], "rev-vdW-DF2": ["reacts too slowly to stay", "reacts too slowly to stay", "reacts too slowly to stay"], "optB88-vdW": ["reacts too slowly to stay", "reacts too slowly to stay", "reacts too slowly to stay"], "HSE06-D3(BJ)": ["reacts too slowly to stay", "reacts too slowly to stay", "reacts too slowly to stay"], "ωB97M-V": ["reacts too slowly to stay", "reacts too slowly to stay", "reacts too slowly to stay"]}}, "log10_of_the_precursor's_uptake_on_Cu(111)_over_that_on_SiO₂": {"without the inhibitor": {"r²SCAN+rVV10": ["0.0 to 3.2"], "rev-vdW-DF2": [4.7, "2.7 to 5.0", "0.4 to 5.1"], "optB88-vdW": ["0.0 to 1.0", 1.2, "0.1 to 1.8"]}}, "at_250_C": {"the inhibitor": "By r²SCAN+rVV10, on Cu(111) the inhibitor stays, and on SiO₂ it reacts too slowly to stay. On Cu(111) heat breaks up a better-held molecule of the layer in very roughly 10^2 s (C₄H₉S* → C₄H₉* + S*, +1.4 eV), though its fragments lie so high, where its path ended, that they would nearly always rejoin. What that leaves can differ from the calculated gap. The film's own surface is like Cu(111), so in this model further doses of the inhibitor would fare on the film as they do there.", "without the inhibitor": "By r²SCAN+rVV10, on Cu(111) the precursor binds by 1.9 eV and stays, and is assumed to be taken up at every collision, which is an upper limit, as any barrier on its way in is left out. On Cu(111) its bound state already has a bond far longer than in the gas, and so is partly reacted. On SiO₂ the precursor is taken up by reacting (O–H* + Cu(hfac)₂ → O–Cu(hfac)* + Hhfac), at about 10^1 s⁻¹. Its calculated uptake is at least tenfold faster on Cu(111) by all 3 methods. It's over 1 s⁻¹ on both by r²SCAN+rVV10 and optB88-vdW."}}, "run_times": {"about": "Measured hours of all the calculations that this pair draws on, most of which other records share. A card is a GPU.", "programs": ["dft", "dft", "PET-MAD-S 1.6.0", "dft-python", "simple-dftd3 1.7"], "r²SCAN+rVV10": {"core_hours": 2998.45, "card_hours": 2.54}, "rev-vdW-DF2": {"core_hours": 295.26}, "optB88-vdW": {"core_hours": 314.6}, "HSE06-D3(BJ)": {"core_hours": 41.37, "card_hours": 0.09}, "ωB97M-V": {"core_hours": 307.95, "card_hours": 0.17}, "searches, and other runs": {"core_hours": 1084.34, "card_hours": 0.25}}}